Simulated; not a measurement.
{"formula": "BaCu3InS4", "space_group": "Ama2", "property": "Bader charges", "method": {"name": "r²SCAN, with Bader's analysis of the density", "program": "our DFT code", "known_error": "In our tests on over 100 crystals, our DFT code's and VASP's mean charges of an element differed by 0.01 e in the median, and by about 0.3 e at most, in perchlorates, where our DFT code's match a calculation with all the electrons."}, "notes": ["Sites are numbered by element in the order of the structure's list, and are given only where an element's atoms differ by 0.05 e or more.", "A Bader charge is not an oxidation state: in a salt it's usually smaller, and in an alloy it also counts how the atoms share the space.", "Our own script averages the atoms' charges, and gives any maximum of the density on a bond between two like atoms of a non-metal or metalloid to those atoms.", "The remaining notes are on the crystal's structure and ground state.", "r²SCAN puts Cu's and Ag's filled d levels too high, so such a compound's gap is typically 0.6 to 1.1 eV too narrow, and can close."], "values": {"mean_charges_e": {"Ba": 1.49, "Cu": 0.44, "In": 1.31, "S": -1.03}, "charges_of_unlike_sites_e": {"Cu1": 0.4, "Cu2": 0.47}, "mean_basin_volumes_Å3": {"Ba": 25.4, "Cu": 14.2, "In": 18.6, "S": 25.7}}, "structure": {"cell": {"a": 10.557, "b": 10.766, "c": 6.683}, "sites": [["Ba", "4a", 0, 0, 0], ["Cu", "4b", 0.25, 0.1125, 0.2974], ["Cu", "8c", 0.1233, 0.2136, 0.5877], ["In", "4b", 0.25, 0.3653, 0.0888], ["S", "4b", 0.25, 0.0753, 0.7506], ["S", "4b", 0.25, 0.4056, 0.7295], ["S", "8c", 0.0737, 0.248, 0.2544]], "relaxed_in": "r²SCAN", "starting_structure": "a calculated one from the Open Quantum Materials Database"}, "ground_state": {"method": "r²SCAN", "program": "our DFT code", "energy_above_hull_meV_per_atom": 12, "magnetic_order": "none"}, "run_times": {"this_property": ["Our DFT code, r²SCAN single point with Bader charges (18 atoms, 108 k-points): 30 s on 4 vCPUs (AMD EPYC)."]}}